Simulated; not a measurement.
{"formula": "Li2SnSe3", "space_group": "Cc", "property": "surface energy and band edges", "of": {"face": "(0 0 1)", "terminations": ["half a plane of Se, with Li at 2.36 Å beneath it as cut", "half a plane of Se, with Se at 0.12 Å beneath it as cut"]}, "method": {"name": "r²SCAN+rVV10 on a slab", "program": "dft"}, "notes": ["The cut leaves half of one plane on each side, and a face that ends in a whole plane can have very different values.", "The cut breaks 7.8 Li–Se (2.49 to 2.67 Å) and 3.3 Sn–Se (2.48 to 2.62 Å) bonds per nm², for the two new faces together.", "The slab's two sides differ, so its energy and stress are their means, and any pair of numbers is in the order of the terminations.", "The slab is bare and stoichiometric. A learned potential (PET-OMat) chose its cut.", "The values leave out spin–orbit coupling.", "The remaining notes are on the crystal's structure and ground state.", "The gap in r²SCAN+rVV10 is typically 20 to 30% too narrow, by our tests."], "caution": "Some of these results are doubtful; see the notes after them.", "values": {"mean_surface_energy_J_per_m2": null, "ionisation_energy_eV": null, "electron_affinity_eV": null}, "structure": {"cell": {"a": 12.522, "b": 7.21, "c": 7.826, "beta": 120.98}, "sites": [["Li", "4a", 0, 0.0658, 0], ["Li", "4a", 0.1739, 0.4123, 0.5264], ["Sn", "4a", 0.3172, 0.0852, -0.0068], ["Se", "4a", 0.1235, 0.0972, 0.3746], ["Se", "4a", 0.2921, 0.4174, 0.897], ["Se", "4a", 0.4575, 0.0797, 0.3828]], "relaxed_in": "r²SCAN+rVV10", "starting_structure": "a measured one from the Crystallography Open Database", "slab": {"atoms": 72, "thickness_A": 20.1, "surface_cell": {"a": 7.21, "b": 12.52, "gamma": 90.0}}}, "ground_state": {"method": "r²SCAN+rVV10", "program": "dft", "energy_above_hull_meV_per_atom": 0, "magnetic_order": "none"}, "notes_on_the_results": {"notes": ["As cut, the slab has an electric field inside, from a polar cut or from charge that passes between its sides, and it wasn't relaxed. Another termination of this face needn't have one. Such a field tilts a slab's levels, and makes its energy depend on its thickness. So its figures are unreliable, and none is given as a value."], "on_the_method": {"known_error": "None applies, since it gives no value."}}, "run_times": {"this_property": ["The learned potential PET-OMat, first guess at the structure, which DFT may not use (12 atoms): 10 s on 4 vCPUs (Intel Xeon).", "The learned potential PET-OMat, screening and relaxations of candidate slabs, 6 runs (at most 128 atoms): from 67 s (1 face) to 5.7 min (14 faces) on 16 vCPUs (AMD EPYC), summing to 12 min.", "r²SCAN+rVV10 single point, 37 runs: from 9 s (24 atoms, 24 k-points) to 4.2 min (72 atoms, 35 k-points, cell with vacuum) on 16 vCPUs, summing to 45 min.", "r²SCAN+rVV10 single point, 9 runs: from 17 s (12 atoms, 45 k-points) to 45 s (24 atoms, 30 k-points) on 4 vCPUs, summing to 3.5 min.", "r²SCAN+rVV10 relaxation in a fixed cell, 4 runs (9 k-points, cell with vacuum): from 26 s (24 atoms, 6 steps) to 61 s (36 atoms, 10 steps) on 16 vCPUs (AMD EPYC), summing to 2.5 min.", "r²SCAN+rVV10 single point with band energies, 2 runs (36 atoms, 9 k-points, bands at 20 k-points, cell with vacuum): 42 to 43 s each on 16 vCPUs (AMD EPYC).", "r²SCAN+rVV10 single point with band energies, 2 runs (12 atoms, bands at 1 k-point): 13 s (3×3×3 k-mesh) and 15 s (36 k-points) on 4 vCPUs (AMD EPYC).", "HSE06 single point, 3 runs: from 23 s (12 atoms, 36 k-points) to 36 s (24 atoms, 4 k-points, cell with vacuum) on 16 vCPUs (AMD EPYC), summing to 89 s.", "Together these used 17 vCPU-hours.", "These runs were for 13 cuts of its faces together."]}}